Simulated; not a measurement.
{"formula": "AgCO2", "space_group": "P2_1/c", "property": "quasiparticle band gap", "method": {"name": "G₀W₀ from r²SCAN with the DFT code's correction for the incomplete basis, without phonons or spin–orbit coupling, but for the values that name the coupling", "program": "The DFT code, with the basis correction from", "known_error": "In our tests on 29 compounds of Ag, G₀W₀ from r²SCAN with the basis correction and the self-energy's diagonal alone missed 16 measured band gaps by 0.2 eV on average (by 7% in the median) and by 0.4 at worst, and was too wide in 4 and too narrow in 12. It lay from 0.27 eV below to 0.70 eV above the 13 measured optical gaps, which excitons can lower, and differed from them by 9% in the median. Spin–orbit coupling was included in those tests."}, "notes": ["The quasiparticles' weights and the gaps between the same states are interpolated between the mesh's points, where other states can leak into them, and so are only rough.", "For the gap with spin–orbit coupling, each band edge is moved as the coupling moves it in r²SCAN.", "Excitons absorb light below this gap: by some tens of meV in a covalent semiconductor, by up to several tenths of an eV in an oxide, and by 1 to 4 eV where molecular ions or separate groups, such as NO₂⁻ or VO₄³⁻, hold them.", "Coordinates of k are in the reciprocal axes of the conventional cell."], "caution": "Some of these results are doubtful; see the notes after them.", "values": {"band_gap_eV": 4.97, "gap_type": "indirect, but nearly direct", "valence_top_at": "zone-boundary point k = (0, 0.5, 0.5)", "conduction_bottom_at": "Γ", "least_direct_gap_eV": 5.01, "least_direct_gap_at": "near k = (0.11, 0.37, −0.2)", "numerical_error_eV": 0.25, "quasiparticle_weight_at_valence_top": 0.76, "quasiparticle_weight_at_conduction_bottom": 0.8, "gap_between_the_same_states_in_r²SCAN_eV": 3.09, "gap_between_the_same_states_with_bare_exchange_eV": 12.1, "band_gap_with_spin_orbit_eV": 4.93, "gap_type_with_spin_orbit": "indirect", "least_direct_gap_with_spin_orbit_eV": 4.99}, "structure": {"cell": {"a": 3.348, "b": 6.308, "c": 9.456, "beta": 103.18}, "sites": [["Ag", "4e", 0.1341, 0.0047, 0.1529], ["C", "4e", 0.4024, 0.6114, 0.0027], ["O", "4e", 0.1561, 0.6724, 0.8891], ["O", "4e", 0.497, 0.2119, 0.3801]], "relaxed_in": "r²SCAN", "starting_structure": "a measured one from the Crystallography Open Database"}, "ground_state": {"method": "r²SCAN", "program": "dft", "energy_above_hull_meV_per_atom": 186, "band_gap_eV": 2.75, "magnetic_order": "none"}, "notes_on_the_results": {"notes": ["Other k-points, in another valley or along a flat band, lie so near an edge in energy that whether the gap is direct is too close to tell. Taken at face value, the valence band is 0.01 eV lower at a point near k = (0.39, 0.03, −0.36) than at the zone-boundary point k = (0, 0.5, 0.5), and the conduction band is about as high at a point near k = (0.08, 0.33, −0.17) as at Γ.", "In r²SCAN the valence-band top is at a point near k = (0.38, 0, −0.36), where G₀W₀'s band is too near its own top to tell which is higher.", "In r²SCAN the conduction-band bottom is at a point near k = (0.11, 0.34, −0.28), where G₀W₀'s band is too near its own bottom to tell which is lower.", "G₀W₀ changes the order of the bands at the bottom's k-point: another state there starts 0.27 eV lower in r²SCAN, but G₀W₀ lifts it further.", "On 36 k-points, with the screening and the empty bands cut off at 100 eV, G₀W₀'s gap is an unconverged 4.59 eV between the final edge states. Extrapolating the mesh, from 18 and 36 points, changes that by 0.00 eV. The DFT code's own correction for the incomplete basis, taken from two further runs on that finer mesh, one without it and one with it and with the program's own choice of bands and screening cutoff, changes it by +0.39 eV. An edge lies between the mesh's points, where the correction is interpolated. The numerical error is about ±0.25 eV, mostly from the basis. The basis's share of that error isn't measured for this crystal, but is taken as 40% of the correction, and at least 0.25 eV.", "The compact d levels of Ag converge very slowly with the basis in GW, so where they form a band edge, the gap rests on the DFT code's correction for that basis, and may be off by a few tenths of an eV.", "As is usual, this G₀W₀ takes only the self-energy's diagonal, and linearises the quasiparticle equation. The weights Z are from the runs without the basis correction.", "The DFT code gives the quasiparticle levels and their correction for the basis, and our own scripts extrapolate them in k-points and interpolate them onto a denser mesh of k-points."]}, "run_times": {"this_property": ["G₀W₀@r²SCAN quasiparticle energies with their ground state (16 atoms, 18 k-points, 511 bands, 100 eV screening cutoff): 41 s on 4 vCPUs (Intel Xeon).", "G₀W₀@r²SCAN quasiparticle energies with their ground state (16 atoms, 36 k-points, 511 bands, 100 eV screening cutoff): 23 s on 16 vCPUs (Intel Xeon).", "r²SCAN single point with band energies, 2 runs (16 atoms, 48 k-points): 12 s (bands at 16 k-points) and 12 s (bands at 5 k-points) on 4 vCPUs (Intel Xeon).", "G₀W₀@r²SCAN quasiparticle energies without the basis correction, with their ground state (16 atoms, 36 k-points, 511 bands, 100 eV screening cutoff): 2.6 min on 4 vCPUs (Intel Xeon).", "G₀W₀@r²SCAN quasiparticle energies with the basis correction, with their ground state (16 atoms, 36 k-points, 347 bands, 100 eV screening cutoff): 2.6 min on 4 vCPUs (Intel Xeon).", "r²SCAN+SOC single point with band energies (16 atoms, 48 k-points, with a search for the band edges over many further k-points): 10 s on 16 vCPUs (AMD EPYC).", "Together these used 34 vCPU-minutes."]}}